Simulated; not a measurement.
{"molecule": "CuFCl", "what": "How chlorofluorocopper ionises, takes up an electron and breaks into ions, in the gas", "formula": "ClCuF", "about": "Each species is calculated as one molecule in vacuum, in its lowest form found. Molecules are chosen to fill series, and some have never been made.", "series": ["The ions of MFCl, in the gas", "The ions of CuClX, in the gas", "The ions of CuFX, in the gas", "The ions of CuF₂₋ₙClₙ, in the gas", "Ions by the loss of F from MFCl, in the gas", "Ions by the loss of X from CuClX, in the gas", "Ions by the loss of F from CuFX, in the gas", "Ions by the loss of Cl from MFCl, in the gas", "Ions by the loss of Cl from CuClX, in the gas", "Ions by the loss of X from CuFX, in the gas"], "method": {"program": "PySCF 2.15.1, with density fitting. Our own code converges most of its orbitals, by direct minimisation, moves the atoms, and does some of its sums in a faster order.", "structures": "Relaxed in ωB97X-D3(BJ) and def2-TZVP (def2-SVP on C and H past 12 atoms), with core potentials beyond Kr, and with diffuse s and p functions for an anion. Differences of its forces gave the harmonic vibrations. Hirshfeld's charges and spins rest on spherical, spin-restricted Hartree–Fock atoms in their ground configurations, with fractional fillings.", "search": "A neutral's shapes, conformers and spins were searched with the learned potential OrbMol-v2, and then with DFT. Each ion was relaxed in its likely spins, first in def2-SVP, from the neutral's structure, from forms that the potential proposed and, with up to 8 atoms, from stretched and bent ones. It's the lowest form that any start reached, even if its bonds changed. Other isomers weren't searched for, and may lie lower.", "energies": "Differences of single points on those structures, with all electrons and scalar relativity (X2C), in x2c-TZVPPall with diffuse s, p and d functions (on H, x2c-TZVPall with a diffuse s). Each electronic state is the lowest found in ωB97X-D3(BJ), and the other methods start from it. Open shells are unrestricted, and so is a singlet where that was found to lower it. The main method is ωB97M-V, whose VV10 term is added after convergence, and B2GP-PLYP is a double hybrid. Each species has the spin that is lowest in ωB97M-V, unless all three other functionals put another lower. PBE0, and r²SCAN more so, tend to spread a hole or an extra electron too widely, which makes such ions too stable. An anion counts only if it holds its electron, in ωB97M-V and at its own structure, since the energy of one that doesn't depends on the basis.", "CCSD(T)": "On BHandHLYP's determinant of the same state, in x2c-QZVPPall with diffuse s to f functions (on H, x2c-TZVPPall with diffuse s and p). The empty orbitals are cut to the natural ones with fillings over about 10⁻⁴, and MP2 adds the rest. The valence is correlated, with the outer core of groups 1 to 12 and the filled d shell of groups 13 and 14. It isn't extrapolated to a complete basis.", "shared_terms": "Every method's value includes the same spin–orbit shift, from two-component X2C with Boettger's screening, in a split-valence basis, with 30% exact and 70% non-collinear Slater exchange, whose spin part is scaled where a transition metal's spin would otherwise change. In tests that scaling itself lowered a state by up to 0.14 eV (2% of an ionisation energy), and which states had it isn't recorded. The shift can also miss much of a degenerate level's lowering, which matters most in small radicals of heavy metals. Adiabatic values and thresholds are for 0 K, with the same unscaled zero-point energies. Vertical ones have none. An affinity is positive where the anion lies below the neutral.", "neutrals_whose_search_was_refined_in_PBE0-D3(BJ)_in_dft": ["CuCl", "CuF"]}, "checks_against_measurements": ["On 24 measured vertical ionisation energies of transition metals' compounds (d⁰ and d¹⁰ halides and oxides, metallocenes and two carbonyls), ωB97M-V is off by a mean of 0.22 eV (2.3%), which passes the limit of 5% that was set beforehand, as do its trends. Its mean signed error is -0.7%, and its largest is 0.64 eV. Its differences between related molecules are 32% off, and 27 of the 30 that are clearly not zero have the right sign. The other methods' mean errors are PBE0-D3(BJ) 3.5% on 24, r²SCAN-D4 4.2% on 24, B2GP-PLYP-D3(BJ) 4.2% on 24, CCSD(T) 1.6% on 16.", "On 23 measured adiabatic ionisation energies of transition metals' compounds (small oxides, carbonyls, Cp compounds and three monofluorides), ωB97M-V is off by a mean of 0.22 eV (2.9%), which passes the limit of 5% that was set beforehand, as do its trends. It had no case like this one, so this counts as unchecked.", "On 36 measured adiabatic electron affinities of transition metals' compounds (mostly oxides and carbonyls, with only two halides), ωB97M-V is off by a mean of 0.20 eV (9.8%), which passes the limit of 12% that was set beforehand, as do its trends. It had no case like this one, so this counts as unchecked.", "On 14 measured vertical detachment energies (two thirds of them of metal halides' closed-shell anions), ωB97M-V is off by a mean of 0.13 eV (2.7%), but that is too few to judge. It gave no value for 1 more. Its mean signed error is -2.0%, and its largest is 0.22 eV. Its differences between related molecules are 17% off, and 5 of the 5 that are clearly not zero have the right sign. The other methods' mean errors are PBE0-D3(BJ) 11.1% on 14, r²SCAN-D4 15.0% on 14, B2GP-PLYP-D3(BJ) 5.4% on 14, CCSD(T) 1.2% on 14.", "On 16 measured thresholds of dissociative ionisation (of halomethanes, three hydrides and three carbonyls), ωB97M-V is off by a mean of 0.25 eV (2.1%), which passes the limit of 3% that was set beforehand, as do its trends. It had no case like this one, so this counts as unchecked.", "Vertical affinities and the other thresholds have no check of their own."], "check_of_the_search": "120 of these molecules, of up to 25 atoms, were drawn at random and calculated again from other starts, with twice the search. Of 63 main-group ones, 59 kept their ionisation energies and adiabatic affinity within 0.05 eV (about 0.5% of an ionisation energy), and in 1 a value changed by over 0.2 eV or only one search found the ion. Of 57 with a transition metal, 54 kept their ionisation energies and adiabatic affinity within 0.05 eV (about 0.5% of an ionisation energy), and in none a value changed by over 0.2 eV or only one search found the ion.", "check_in_a_second_code": "Psi4 1.11 repeated ωB97M-V's single points for 56 small molecules drawn at random, from its own first guess and with no search for the electronic state. Of 99 adiabatic ionisation energies and affinities, 88 agree within 0.02 eV (about 0.2% of an ionisation energy, or 1% of an affinity), and 9 differ by over 0.1 eV. In 8 of those Psi4's total energies are the higher, as they would be if it stopped in a higher state. The median difference is 0.3 meV. ", "doubts": ["Some of these results are doubtful; see the notes after them."], "ionisation": {"vertical_ionisation_energy": {"eV": {"ωB97M-V": 11.79, "PBE0-D3(BJ)": 11.65, "r²SCAN-D4": 11.28, "B2GP-PLYP-D3(BJ)": 11.87, "CCSD(T)": 11.86}, "agreement": "They agree on its sign, and span 0.59 eV (5% of ωB97M-V's).", "of_which_eV": {"spin–orbit": 0.03}}, "adiabatic_ionisation_energy": {"eV": {"ωB97M-V": 11.64, "PBE0-D3(BJ)": 11.56, "r²SCAN-D4": 11.51, "B2GP-PLYP-D3(BJ)": 11.67, "CCSD(T)": 11.69}, "agreement": "They agree on its sign, and span 0.18 eV (2% of ωB97M-V's).", "of_which_eV": {"zero-point": -0.01, "spin–orbit": -0.01}}, "the_ion's_relaxation_from_the_neutral's_structure_in_ωB97M-V_eV": -0.1, "the_orbital_that_is_emptied_in_ωB97M-V": {"percent_on": {"Cl 3p": 91, "Cu 3d": 6}, "rms_radius_Å": 1.3, "without_that_electron_it_is_a": "triplet"}}, "attachment": {"vertical_electron_affinity": {"eV": {"ωB97M-V": 3.76, "PBE0-D3(BJ)": 3.64, "r²SCAN-D4": 3.56, "B2GP-PLYP-D3(BJ)": 4.35, "CCSD(T)": 3.92}, "agreement": "They agree on its sign, and span 0.79 eV (21% of ωB97M-V's).", "of_which_eV": {"spin–orbit": -0.06}}, "adiabatic_electron_affinity": {"eV": {"ωB97M-V": 3.82, "PBE0-D3(BJ)": 3.68, "r²SCAN-D4": 3.56, "B2GP-PLYP-D3(BJ)": 4.38, "CCSD(T)": 3.93}, "agreement": "They agree on its sign, and span 0.82 eV (21% of ωB97M-V's).", "of_which_eV": {"zero-point": 0.01, "spin–orbit": -0.06}}, "anion's_vertical_detachment_energy": {"eV": {"ωB97M-V": 3.96, "PBE0-D3(BJ)": 3.84, "r²SCAN-D4": 3.74, "B2GP-PLYP-D3(BJ)": 4.53, "CCSD(T)": 4.11}, "agreement": "They agree on its sign, and span 0.79 eV (20% of ωB97M-V's).", "of_which_eV": {"spin–orbit": -0.06}}, "the_ion's_relaxation_from_the_neutral's_structure_in_ωB97M-V_eV": -0.05, "the_extra_electron's_orbital_in_the_relaxed_anion_in_ωB97M-V": {"percent_on": {"Cu 3d": 69, "Cu 4s": 20, "F 2p": 5}, "rms_radius_Å": 1.1, "without_that_electron_it_is_a": "doublet"}}, "breaking": {"a_threshold_is": "The least energy that an electron has to bring, for two parts at rest in their lowest forms. An ion can appear later than that, since no barrier or rate of breaking is calculated, and attachment happens only at the molecule's resonances, which aren't calculated either. A negative threshold means that the step gives out energy. To break a bond into neutrals or an ion pair, an electron usually has to excite the molecule first, which can take several eV more than the energy given. Only the breaks that are listed were calculated, and another, such as one within a ligand or the loss of H2 or HX, may need less.", "breaks": [{"parts": [{"species": "CuCl", "name": "copper monochloride", "spins": {"CuCl": "singlet", "CuCl⁺": "doublet", "CuCl⁻": "doublet"}, "in_ωB97M-V_eV": {"adiabatic ionisation energy": 10.04, "adiabatic electron affinity": 1.28}}, {"species": "F", "name": "fluorine atom", "spins": {"F": "doublet", "F⁺": "triplet", "F⁻": "singlet"}, "in_ωB97M-V_eV": {"adiabatic ionisation energy": 17.43, "adiabatic electron affinity": 3.34}}], "thresholds": [{"bond dissociation energy at 0 K": "CuFCl → CuCl + F", "eV": {"ωB97M-V": 3.31, "PBE0-D3(BJ)": 3.34, "r²SCAN-D4": 3.81, "B2GP-PLYP-D3(BJ)": 2.84, "CCSD(T)": 3.35}, "agreement": "They agree on its sign, and span 0.97 eV (29% of ωB97M-V's).", "of_which_eV": {"zero-point": -0.06, "spin–orbit": 0.05}}, {"dissociative ionisation": "e⁻ + CuFCl → CuCl⁺ + F + 2 e⁻", "eV": {"ωB97M-V": 13.35, "PBE0-D3(BJ)": 13.29, "r²SCAN-D4": 13.64, "B2GP-PLYP-D3(BJ)": 12.96, "CCSD(T)": 13.48}, "agreement": "They agree on its sign, and span 0.68 eV (5% of ωB97M-V's).", "of_which_eV": {"zero-point": -0.06, "spin–orbit": 0.0}, "dissociation_energy_of_CuFCl⁺_into_these_in_ωB97M-V_eV": 1.71}, {"dissociative ionisation": "e⁻ + CuFCl → CuCl + F⁺ + 2 e⁻", "eV": {"ωB97M-V": 20.74, "PBE0-D3(BJ)": 20.77, "r²SCAN-D4": 21.33, "B2GP-PLYP-D3(BJ)": 20.21, "CCSD(T)": 20.67}, "agreement": "They agree on its sign, and span 1.12 eV (5% of ωB97M-V's).", "of_which_eV": {"zero-point": -0.06, "spin–orbit": 0.06}, "dissociation_energy_of_CuFCl⁺_into_these_in_ωB97M-V_eV": 9.1}, {"dissociative attachment": "e⁻ + CuFCl → CuCl⁻ + F", "eV": {"ωB97M-V": 2.03, "PBE0-D3(BJ)": 1.95, "r²SCAN-D4": 2.25, "B2GP-PLYP-D3(BJ)": 1.51, "CCSD(T)": 2.02}, "agreement": "They agree on its sign, and span 0.74 eV (36% of ωB97M-V's).", "of_which_eV": {"zero-point": -0.06, "spin–orbit": 0.05}, "dissociation_energy_of_CuFCl⁻_into_these_in_ωB97M-V_eV": 5.85}, {"dissociative attachment": "e⁻ + CuFCl → CuCl + F⁻", "eV": {"ωB97M-V": -0.03, "PBE0-D3(BJ)": 0.12, "r²SCAN-D4": 0.52, "B2GP-PLYP-D3(BJ)": -0.52, "CCSD(T)": 0.0}, "agreement": "They disagree on its sign, and span 1.04 eV.", "of_which_eV": {"zero-point": -0.06, "spin–orbit": 0.06}, "dissociation_energy_of_CuFCl⁻_into_these_in_ωB97M-V_eV": 3.79}, {"ion pair": "e⁻ + CuFCl → CuCl⁺ + F⁻ + e⁻", "eV": {"ωB97M-V": 10.02, "PBE0-D3(BJ)": 10.07, "r²SCAN-D4": 10.35, "B2GP-PLYP-D3(BJ)": 9.61, "CCSD(T)": 10.14}, "agreement": "They agree on its sign, and span 0.74 eV (7% of ωB97M-V's).", "of_which_eV": {"zero-point": -0.06, "spin–orbit": 0.01}}]}, {"parts": [{"species": "CuF", "name": "copper monofluoride", "spins": {"CuF": "singlet", "CuF⁺": "doublet", "CuF⁻": "doublet"}, "in_ωB97M-V_eV": {"adiabatic ionisation energy": 10.36, "adiabatic electron affinity": 1.19}}, {"species": "Cl", "name": "chlorine atom", "spins": {"Cl": "doublet", "Cl⁺": "triplet", "Cl⁻": "singlet"}, "in_ωB97M-V_eV": {"adiabatic ionisation energy": 12.99, "adiabatic electron affinity": 3.59}}], "thresholds": [{"bond dissociation energy at 0 K": "CuFCl → CuF + Cl", "eV": {"ωB97M-V": 2.89, "PBE0-D3(BJ)": 3.03, "r²SCAN-D4": 3.39, "B2GP-PLYP-D3(BJ)": 2.36, "CCSD(T)": 2.84}, "agreement": "They agree on its sign, and span 1.03 eV (36% of ωB97M-V's).", "of_which_eV": {"zero-point": -0.05, "spin–orbit": 0.02}}, {"dissociative ionisation": "e⁻ + CuFCl → CuF⁺ + Cl + 2 e⁻", "eV": {"ωB97M-V": 13.25, "PBE0-D3(BJ)": 13.29, "r²SCAN-D4": 13.66, "B2GP-PLYP-D3(BJ)": 13.32, "CCSD(T)": 13.38}, "agreement": "They agree on its sign, and span 0.41 eV (3% of ωB97M-V's).", "of_which_eV": {"zero-point": -0.04, "spin–orbit": 0.0}, "dissociation_energy_of_CuFCl⁺_into_these_in_ωB97M-V_eV": 1.61}, {"dissociative ionisation": "e⁻ + CuFCl → CuF + Cl⁺ + 2 e⁻", "eV": {"ωB97M-V": 15.88, "PBE0-D3(BJ)": 16.0, "r²SCAN-D4": 16.41, "B2GP-PLYP-D3(BJ)": 15.25, "CCSD(T)": 15.74}, "agreement": "They agree on its sign, and span 1.16 eV (7% of ωB97M-V's).", "of_which_eV": {"zero-point": -0.05, "spin–orbit": 0.04}, "dissociation_energy_of_CuFCl⁺_into_these_in_ωB97M-V_eV": 4.23}, {"dissociative attachment": "e⁻ + CuFCl → CuF⁻ + Cl", "eV": {"ωB97M-V": 1.7, "PBE0-D3(BJ)": 1.7, "r²SCAN-D4": 1.87, "B2GP-PLYP-D3(BJ)": 1.11, "CCSD(T)": 1.61}, "agreement": "They agree on its sign, and span 0.76 eV (45% of ωB97M-V's).", "of_which_eV": {"zero-point": -0.05, "spin–orbit": 0.02}, "dissociation_energy_of_CuFCl⁻_into_these_in_ωB97M-V_eV": 5.51}, {"dissociative attachment": "e⁻ + CuFCl → CuF + Cl⁻", "eV": {"ωB97M-V": -0.7, "PBE0-D3(BJ)": -0.49, "r²SCAN-D4": -0.19, "B2GP-PLYP-D3(BJ)": -1.15, "CCSD(T)": -0.69}, "agreement": "They agree on its sign, and span 0.96 eV (137% of ωB97M-V's).", "of_which_eV": {"zero-point": -0.05, "spin–orbit": 0.06}, "dissociation_energy_of_CuFCl⁻_into_these_in_ωB97M-V_eV": 3.12}, {"ion pair": "e⁻ + CuFCl → CuF⁺ + Cl⁻ + e⁻", "eV": {"ωB97M-V": 9.66, "PBE0-D3(BJ)": 9.77, "r²SCAN-D4": 10.09, "B2GP-PLYP-D3(BJ)": 9.81, "CCSD(T)": 9.85}, "agreement": "They agree on its sign, and span 0.43 eV (4% of ωB97M-V's).", "of_which_eV": {"zero-point": -0.04, "spin–orbit": 0.04}}]}], "notes": ["In ωB97M-V the lowest dissociative ionisation here is e⁻ + CuFCl → CuF⁺ + Cl + 2 e⁻, at 13.25 eV. Another is lower in r²SCAN-D4 and B2GP-PLYP-D3(BJ).", "In ωB97M-V the lowest dissociative attachment here is e⁻ + CuFCl → CuF + Cl⁻, at -0.70 eV. It's the lowest in the other methods too."]}, "structures": [{"species": "CuFCl", "spin": "doublet", "⟨S²⟩_in_ωB97M-V": 0.75, "starts_relaxed": {"by the learned potential": 8, "by DFT": 5}, "in_ωB97X-D3(BJ)": {"parts": [{"part": "Cu", "count": 1, "Hirshfeld_charge_e": 0.78, "Hirshfeld_spin": 0.88}, {"part": "F", "count": 1, "distances_Å": {"Cu–F": 1.731}, "Hirshfeld_charge_e": -0.41, "Hirshfeld_spin": 0.08}, {"part": "Cl", "count": 1, "distances_Å": {"Cu–Cl": 2.086}, "Hirshfeld_charge_e": -0.37, "Hirshfeld_spin": 0.04}], "angles_degrees": {"Cl–Cu–F": [180]}, "zero_point_energy_eV": 0.082, "harmonic_wavenumbers_cm⁻¹": "106 110 418 689", "atoms_Å": "Cu 0.000 0.000 0.000; F -0.799 0.976 1.185; Cl 0.964 -1.169 -1.434"}}, {"species": "CuFCl⁺", "spin": "triplet", "⟨S²⟩_in_ωB97M-V": 2.0, "spins_relaxed": ["singlet", "triplet", "quintet"], "electronic_energies_of_other_low_spins_over_this_one_eV": {"singlet": {"ωB97M-V": 0.02, "PBE0-D3(BJ)": 0.04, "r²SCAN-D4": 0.19, "B2GP-PLYP-D3(BJ)": 0.02, "note": "This is a mixture of spins (⟨S²⟩ is 1.00 in ωB97M-V), so the pure singlet's gap may differ much. It's probably about twice as large."}}, "starts_relaxed": {"by the learned potential": 54, "by DFT": 15}, "in_ωB97X-D3(BJ)": {"parts": [{"part": "Cu", "count": 1, "Hirshfeld_charge_e": 0.94, "Hirshfeld_spin": 0.8}, {"part": "F", "count": 1, "distances_Å": {"Cu–F": 1.687}, "Hirshfeld_charge_e": -0.26, "Hirshfeld_spin": 0.25}, {"part": "Cl", "count": 1, "distances_Å": {"Cu–Cl": 2.246}, "Hirshfeld_charge_e": 0.32, "Hirshfeld_spin": 0.95}], "angles_degrees": {"Cl–Cu–F": [180]}, "zero_point_energy_eV": 0.076, "harmonic_wavenumbers_cm⁻¹": "112 116 258 734", "atoms_Å": "Cu 0.000 0.000 0.000; F -0.798 0.933 1.157; Cl 1.061 -1.247 -1.538"}}, {"species": "CuFCl⁻", "spin": "singlet", "starts_relaxed": {"by the learned potential": 22, "by DFT": 7}, "in_ωB97X-D3(BJ)": {"parts": [{"part": "Cu", "count": 1, "Hirshfeld_charge_e": 0.11}, {"part": "F", "count": 1, "distances_Å": {"Cu–F": 1.828}, "Hirshfeld_charge_e": -0.54}, {"part": "Cl", "count": 1, "distances_Å": {"Cu–Cl": 2.137}, "Hirshfeld_charge_e": -0.56}], "angles_degrees": {"Cl–Cu–F": [180]}, "zero_point_energy_eV": 0.07, "harmonic_wavenumbers_cm⁻¹": "137 139 326 531", "atoms_Å": "Cu 0.000 0.000 0.000; F -0.969 0.995 1.189; Cl 1.130 -1.164 -1.391"}}], "notes_on_the_results": {"doubts": ["The double hybrid lies 0.63 eV outside the other functionals' range for e⁻ + CuFCl → CuF + Cl⁺ + 2 e⁻. Either side may be wrong, as where one determinant describes a species badly.", "In r²SCAN-D4, CuFCl slid away from the electronic state that it started in.", "The singlet of CuFCl⁺ lies too close to its triplet to be sure of its spin.", "In r²SCAN-D4, CuFCl⁺ slid away from the electronic state that it started in.", "In r²SCAN-D4, CuFCl⁺ at the neutral's structure slid away from the electronic state that it started in.", "In r²SCAN-D4, CuFCl at the anion's structure slid away from the electronic state that it started in.", "In r²SCAN-D4 the adiabatic ionisation energy is above the vertical one, by up to 0.27 eV in electronic energy, which a method's own lowest structures and states couldn't give. These are single points on ωB97X-D3(BJ)'s, so at least one of the two values is poor there."]}, "run_times": ["search over shapes, conformers and spins, with the learned potential OrbMol-v2 (3 atoms): 9 s on 4 vCPUs (AMD EPYC).", "ωB97X-D3(BJ) relaxations of a neutral species, with its vibrations, and its single points in four functionals and with spin–orbit coupling, and its ions at that structure, its Hartree–Fock orbitals and its dipole in small fields, in PySCF, 5 runs (1 to 3 atoms): 14 to 364 s each on 4 vCPUs (AMD EPYC, Intel Xeon).", "CCSD(T) in a quadruple-zeta basis, in PySCF, 6 runs (3 atoms): 43 to 303 s each on 16 vCPUs (AMD EPYC).", "search over the ions' shapes, conformers and spins, with the learned potential OrbMol-v2 (3 atoms): 17 s on 4 vCPUs (Intel Xeon).", "ωB97X-D3(BJ) relaxations of a cation, with its vibrations, and its single points in four functionals and with spin–orbit coupling, in PySCF, 5 runs (1 to 3 atoms): 10 to 497 s each on 4 vCPUs (AMD EPYC).", "ωB97X-D3(BJ) relaxations of an anion, with its vibrations, and its single points in four functionals and with spin–orbit coupling, in PySCF, 5 runs (1 to 3 atoms): 13 to 212 s each on 4 vCPUs (AMD EPYC, Intel Xeon).", "CCSD(T) in a quadruple-zeta basis, in PySCF, 6 runs (2 atoms): 59 to 162 s each on 8 vCPUs (AMD EPYC).", "CCSD(T) in a quadruple-zeta basis, in PySCF, 6 runs (1 atoms): 6 to 10 s each on 4 vCPUs (AMD EPYC)."]}